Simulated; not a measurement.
{"property": "migration barrier, by several methods", "host": "CdTe", "host_structure": "zinc-blende", "defect": "interstitial H", "charge": -1, "unpaired_electrons": 0, "definition": "The highest point of the lowest path that was found on which the guest can travel without end in at least one direction, counted from the defect's lowest form (a form is a relaxed local minimum), at a fixed charge and spin. As for diffusion in equilibrium, the path needn't pass through that form, though a guest that starts there has to get out of it first. The guest may take a host atom's site while that atom stays beside it (within 3.3 Å for the lowest form, unless the path has a lower one, and about 4.7 Å on the way, or 0.3 Å more in the larger cell). It leaves out the energy to form the defect, and any trapping at others. That path is r²SCAN's, for travel in all three dimensions. A rough first look in r²SCAN tried the charges +1 and −1. This one was taken as the lowest of those over part of the gap. It needn't be the stable one at a given Fermi level.", "in_every_method": "The structures are r²SCAN's, in fixed supercells on the host's r²SCAN lattice, and the other methods' values are at those. A method shares the doubts of those that it builds on. There is no zero-point, thermal or spin–orbit term, and the two functionals have no added dispersion term. The values are for supercells with no spin polarisation, and a state with opposite moments on two parts of the defect can be lower. A charged cell has a uniform background, and no correction, which would nearly cancel in a barrier.", "check_against_measurements": "Only the two functionals were set against measurements of anything like this defect. The search can miss a lower form or path, which no later method would mend, and a measured barrier can include trapping or be along a harder direction.", "methods": [{"method": "r²SCAN", "program": "dft", "how": "Plane-wave PAW DFT, on the host's r²SCAN lattice, with the supercell fixed and all atoms free. Forms were relaxed from many starts and joined by climbing-image elastic bands, in r²SCAN at 420 eV, in 64 sites with 2×2×2 k-points. The search then went on from its low forms and hops in 128 sites with one mean-value k-point. In all it took 35 relaxations and 34 bands in r²SCAN. r²SCAN's barrier is from single points on the deciding structures, at 520 eV with 2×2×2 k-points. Those runs were made earlier, and aren't among the times below.", "known_error": "It missed 10 loosely measured barriers of interstitials, most in nitrides, by 0.43 eV on average (at worst 1.15 too low).", "barrier_eV": 0.8}, {"method": "HSE06", "program": "dft", "how": "r²SCAN's value, plus the change from r²SCAN to HSE06 in self-consistent single points, in 64 sites at 520 eV with 2×2×2 k-points.", "known_error": "With its own structures it did about as well as r²SCAN on those.", "barrier_eV": 0.78}, {"method": "RPA+ on r²SCAN's orbitals", "program": "dft", "how": "r²SCAN's value, plus the change from r²SCAN to exact exchange with random-phase correlation and a local short-range correction, evaluated once on r²SCAN's orbitals. That is for the whole cell of 64 sites at 500 eV, without the cores' correlation, at the one k-point (½, ½, 0).", "known_error": "It wasn't checked on this sort of defect, and was no nearer than r²SCAN to other guests' measured barriers. Another k-point moved its change by up to 0.24 eV in a test with a small gap, and by 0.03 or less in four others.", "barrier_eV": 0.77, "each_run_with_its_scf": ["70.3 minutes on 32 vCPUs, with 42 GiB", "70.0 minutes on 32 vCPUs, with 42 GiB"]}, {"method": "RPA+ on HSE06's orbitals", "program": "dft", "how": "HSE06's value, plus the change from HSE06 to exact exchange with random-phase correlation and a local short-range correction, evaluated once on HSE06's orbitals. That is for the whole cell of 64 sites at 500 eV, without the cores' correlation, at the one k-point (½, ½, 0).", "known_error": "It wasn't checked on this sort of defect, and was no nearer than r²SCAN to other guests' measured barriers. Other k-points moved its change by up to 0.05 eV in five hops in Si and Ge.", "barrier_eV": 0.78, "each_run_with_its_scf": ["42.6 minutes on 60 vCPUs, with 51 GiB", "95.3 minutes on 60 vCPUs, with 51 GiB"]}, {"method": "CCSD(T) embedded in RPA+", "program": "dft", "how": "The value in RPA+ on HSE06's orbitals, plus the change when coupled cluster with singles, doubles and perturbative triples replaces it for a region around the defect, in the same cell and at the same k-point. It keeps about 8 to 11 virtual natural orbitals for each occupied one, with an MP2 correction for more. The rest of the crystal stays in RPA+.", "known_error": "It wasn't checked on this sort of defect, and was no nearer than r²SCAN to other guests' measured barriers. A larger region or more virtual orbitals moved it by up to 0.03 eV in five simple closed-shell hops.", "why_null": "It wasn't run, since a region of whole shells, with all the nearest neighbours of the atoms that change, would have over about 48 occupied orbitals, the limit that was set for these machines' memory.", "barrier_eV": null}], "structures": {"about": "r²SCAN's places in the smaller cell, in Å, of the atoms near the change, at the minimum and then at the saddle, where like atoms are paired by nearness. The saddle needn't lie beside the minimum, so the arrows needn't show a single hop, and an atom's periodic image may be nearer to the guest than the place that is shown.", "unit_cell_ang": [[6.557, 0.0, 0.0], [0.0, 6.557, 0.0], [0.0, 0.0, 6.557]], "supercell_ang": [[0.0, 0.0, 13.115], [13.115, 0.0, 0.0], [0.0, 13.115, 0.0]], "atoms": ["H 0.00 0.00 0.00 → 0.79 1.42 1.63", "Cd 1.18 1.02 -1.18 → 1.55 1.56 -1.60", "Cd -1.18 1.01 1.18 → -0.99 1.44 1.64", "Te 0.00 3.34 0.00 → -0.13 3.42 -0.36", "Te -0.06 -0.26 -3.39 → 0.00 -0.19 -3.27", "Te 3.39 -0.26 0.06 → 3.14 -0.17 0.03", "Te 3.12 2.88 -3.12 → 3.31 3.06 -3.30", "Te 0.07 -0.26 3.39 → -0.12 -0.57 3.63", "Cd 1.68 -1.85 1.68 → 1.56 -1.81 1.76", "Cd -1.68 -1.85 -1.68 → -1.66 -1.82 -1.61", "Te 3.28 3.09 3.28 → 3.14 3.03 3.24"]}, "run_times": ["r²SCAN single point, in the DFT code, 2 runs (65 atoms): 66 to 69 s each on 16 vCPUs (AMD EPYC).", "HSE06 single point, in the DFT code, 2 runs (65 atoms): 316 to 425 s each on 16 vCPUs (AMD EPYC).", "RPA+ single point on r²SCAN's orbitals, in the DFT code, 2 runs (65 atoms): 4,201 to 4,221 s each on 32 vCPUs (AMD EPYC).", "RPA+ single point on HSE06's orbitals, in the DFT code, 2 runs (65 atoms): 2,555 to 5,721 s each on 60 vCPUs (AMD EPYC, Intel Xeon)."]}